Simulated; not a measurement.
{"material": "amorphous C₅₅B₄₀H₅ at 2.449 g/cm³", "nominal_atomic_percent": {"B": 40.0, "C": 55.0, "H": 5.0}, "how_its_cells_were_made": "Learned potentials (NEPs) cooled 6 melts of about 103 atoms (starting temperature 3700 to 4000 K) at 33 to 130 K/ps, at the stated density. Of several coolings of each, the amorphous one of lowest energy was annealed by the learned potential PET-MAD. The amorphous ones were 5 from NEP89. VASP, in r²SCAN+rVV10 without spin, then relaxed each glass's atoms at 0 K. Springs hindered gas molecules from forming while it was hot. The density is an input. So fast a quench leaves far more dangling bonds than a real film has, and the composition may really crystallise or unmix.", "remarks": ["Some of these results are doubtful; see the notes after them."], "cell": "Number 5 of 5. One cell's values scatter about the glass's.", "atoms_in_the_cell": {"B": 41, "C": 57, "H": 5}, "structure": {"method": "A learned potential's quench, last relaxed in r²SCAN+rVV10 by our DFT code.", "cubic_cell_side_angstrom": 9.158, "positions_angstrom": {"B": [[7.57, 3.61, 1.82], [0.74, 0.39, 1.51], [0.36, 8.51, 8.21], [3.23, 5.08, 9.0], [0.58, 4.46, 4.55], [3.76, 5.44, 6.44], [5.44, 2.61, 7.09], [7.39, 8.43, 6.58], [1.13, 0.95, 8.4], [8.39, 6.24, 6.23], [4.24, 7.0, 3.69], [3.08, 2.59, 8.52], [5.35, 3.82, 0.16], [5.12, 7.25, 6.51], [8.29, 1.82, 3.73], [0.78, 7.59, 5.73], [9.03, 0.29, 5.4], [2.84, 8.9, 8.77], [8.64, 1.95, 8.95], [3.61, 8.23, 6.14], [3.52, 0.11, 4.73], [1.0, 2.5, 6.55], [8.24, 8.15, 2.82], [5.68, 6.14, 0.36], [4.78, 2.38, 1.79], [5.89, 2.2, 4.47], [3.67, 7.12, 7.7], [5.31, 4.67, 3.05], [6.12, 6.21, 7.51], [4.92, 0.43, 5.65], [7.75, 5.38, 2.02], [6.93, 8.7, 0.11], [2.05, 5.72, 4.23], [1.38, 6.23, 7.79], [1.47, 1.97, 4.13], [7.72, 5.94, 3.92], [6.62, 8.74, 2.12], [3.12, 4.64, 1.87], [2.61, 7.22, 2.31], [7.61, 4.07, 4.45], [4.83, 0.34, 3.61]], "C": [[8.84, 0.87, 7.81], [6.8, 1.08, 2.31], [7.64, 6.15, 7.56], [0.53, 8.91, 2.92], [6.04, 8.46, 5.78], [7.53, 2.9, 8.57], [0.38, 5.74, 8.88], [7.94, 2.07, 2.23], [2.13, 4.37, 0.71], [0.8, 4.98, 0.78], [6.94, 2.76, 7.24], [7.4, 2.55, 4.81], [7.72, 2.29, 6.21], [5.13, 7.22, 8.31], [5.29, 5.57, 6.45], [9.04, 1.66, 1.26], [1.37, 2.19, 1.59], [7.63, 7.75, 1.32], [1.49, 7.86, 3.22], [2.07, 2.92, 0.44], [7.93, 8.84, 8.04], [2.94, 5.8, 2.88], [5.51, 1.65, 3.02], [0.62, 4.05, 3.06], [2.67, 8.3, 7.37], [3.27, 5.0, 5.01], [7.22, 6.3, 0.86], [0.24, 0.77, 4.05], [5.4, 8.52, 8.96], [1.34, 2.88, 2.88], [2.84, 3.63, 5.25], [4.59, 2.73, 8.42], [9.13, 4.71, 1.93], [4.91, 2.07, 5.72], [1.72, 2.28, 7.93], [4.34, 0.2, 0.03], [1.25, 7.74, 7.17], [4.79, 1.6, 0.39], [8.13, 6.05, 8.8], [8.91, 1.46, 6.47], [6.87, 4.67, 3.15], [4.6, 5.11, 0.62], [5.46, 8.11, 3.18], [4.26, 5.45, 3.89], [4.59, 3.98, 1.84], [6.87, 3.56, 0.4], [6.32, 7.98, 4.38], [2.79, 1.42, 4.68], [1.68, 7.26, 4.53], [1.42, 3.41, 5.39], [7.67, 7.55, 4.18], [2.86, 5.73, 7.69], [8.47, 5.27, 5.05], [1.4, 8.96, 0.24], [3.17, 7.76, 4.62], [3.56, 2.41, 5.25], [8.4, 7.87, 5.49]], "H": [[3.16, 7.66, 1.37], [8.63, 7.94, 0.92], [5.88, 1.5, 0.38], [2.03, 1.3, 1.8], [5.83, 5.11, 5.63]]}}, "density": {"method": "It's an input.", "g_per_cm3": 2.45}, "pressure": {"method": "The static pressure at that density, in r²SCAN+rVV10 by our DFT code.", "known_error": "It was within 1.5 GPa of VASP's in 19 films. It depends on the quench, and isn't a prediction of a deposited film's stress.", "gpa": 6.1}, "thermal_conductivity": {"method": "Calculated by the harmonic theory of Allen and Feldman, in r²SCAN+rVV10 without spin, by our plane-wave PAW DFT code. That relaxed the cell's atoms again at its volume, to 0.003 eV/Å, and found its force constants by perturbation theory, at 500 eV and the k-point (¼, ¼, ¼). They were interpolated to 4×4×4 wavevectors. The long-ranged forces of the Born charges are left out in this cell, where the filled and empty levels at that k-point, which may be a defect's, lie within 0.5 eV, and the levels there are smeared by 0.05 eV. A mode's diffusivity sums its couplings to the others by the heat flux, and we gave that sum's delta function a Gaussian's standard deviation of 2.4 meV, which is four spacings of the lower half of the modes. The modes have Bose–Einstein statistics, and the structure is frozen at every temperature. Anharmonicity, the long free paths of sound waves, any electrons' heat and a film's interfaces are left out.", "known_error": "It failed its check, and can read far too low. For 17 films of silicon nitride, silicon and carbon at room temperature, it gave a median 0.7 of the measured value, and 0.4 to 1.0 for eight in ten. It told them apart no better than one constant does. Hydrogenated silicon came out at a third of the measured value, and a bulk diamond-like carbon at under a tenth. Three carbon films read 0.8 to 1.5 at room temperature, and 0.4 to 0.9 at 100 K.", "cautions": ["Some of these results are doubtful; see the notes after them."], "at_300_k_w_per_m_k": 1.78, "along_x_y_and_z_at_300_k_w_per_m_k": [2.02, 1.36, 1.94], "by_temperature_w_per_m_k": {"100 K": 0.451, "150 K": 0.829, "200 K": 1.19, "250 K": 1.51, "300 K": 1.78, "400 K": 2.16, "500 K": 2.4, "600 K": 2.56}, "notes_on_the_results": {"cautions": ["In this cell, halving or doubling the Gaussian changes the value at 100 K by 19%."]}}, "notes_on_the_results": {"remarks": ["1 of the 6 melts ended with crystallites or stacked layers, and is left out."]}, "run_times": ["r²SCAN+rVV10 relaxation, perturbation theory and Allen–Feldman sums in our DFT code (103 atoms): 306 s on 16 vCPUs (AMD EPYC)."]}